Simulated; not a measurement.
{"series": "P in place of the Si on the dangling bonds in a stack of SiO₂ on strained Si₀.₅Ge₀.₅(001)", "what_changes": "the site", "about": "These values are gathered from the members' own records, and the series may have further members that aren't given here. A pair of members is compared in the methods that have both. The methods disagree on it if two put it in opposite orders, each by more than any stated margin, and it's otherwise too close to tell if one is within that margin. Signs are counted likewise. A percentage is null where the mean size is within the margin. Agreement between methods doesn't show that they're right.", "quantities": [{"quantity": "the energy that passivation takes up, in eV, with atoms exchanged with their elements and the Fermi level at mid-gap in Si₀.₅Ge₀.₅", "methods_and_checks": ["Plane-wave PAW DFT, with waves that fade out about a cutoff of 510 eV and end at 561, the one k-point (¼, ¼, ¼) and 0.01 eV of Gaussian smearing. The meta-GGA r²SCAN and the screened hybrid HSE06 each relaxed all the atoms, at a fixed lattice. The learned potential PET-MAD proposed the forms. Each defect is in its lowest held charge, and a group such as OH is whole unless a note says otherwise. A layer's band edges are calculated apart, in the same functional on a k-mesh, and lined up by the potential at its inner atoms. They are the bulk material's, and lack a thin layer's confinement, though a monolayer's are those of the lone sheet. A crystal's have r²SCAN's shift from spin–orbit coupling, which nothing else has, and a glass's lie in the tails of its bands. Against 10 measured activation energies of H₂'s reaction with dangling bonds and of the H's loss, with zero-point terms, HSE06 was 0.35 eV off on average (16% of their size). That missed our marks, but beat predicting no change between like cases. The others' mean misses were: HISS 0.36 eV (17%), r²SCAN 0.39 eV (18%). At the Si and Ge of a channel, its barriers counted from H₂ in the gas were on average 0.33 eV too low (21%), and its energies to free an H atom 0.48 eV too high (18%). Some of the measured barriers count from H₂ dissolved in the oxide, which could move that first error by 0.1 eV (6%) either way. Those are all in Si, SiGe, SiC or SiO₂, and no other material's, passivant's or step's energy was checked. r²SCAN's anharmonic X–H stretches were on average 2.6% from 12 measured ones, some of them on free surfaces. That failed our check, as it did no better between like cases than predicting no change. Against 10 measured levels of dangling bonds at Si and SiC under SiO₂, HSE06 was 0.58 eV off on average (28% of the gap). That failed our check, as it did no better between like cases than predicting no change. On Si its +1/0 levels were on average 0.31 eV too low (28%), and its 0/−1 levels 0.13 eV too high (12%). On SiC those of a C adatom over a second-layer C, which may not be the measured centre, were 2.01 eV too high (62%). Against 46 measured levels of main-group defects in bulk crystals, placed in the middle of such stacks' channels, HSE06 gave a value for 43, and was 0.13 eV off on average (7% of the gap). That missed our marks, but beat predicting no change between like cases. Against 24 measured levels of transition metals placed likewise, HSE06 was 0.18 eV off on average (13% of the gap). That passed our check. Against 9 measured levels in insulators, which are less surely assigned, HSE06 gave a value for 7, and was 0.54 eV off on average (8% of the insulator's calculated gap), mostly too low. That missed our marks, but beat predicting no change between like cases. Against 36 measured valence offsets at insulators, HSE06 was 0.73 eV off on average (36% of their size), mostly too low. That missed our marks, but beat predicting no change between like cases. HSE06's isotropic hyperfine couplings were a median of 22% from 9 measured ones. That missed our marks, but beat predicting no change between like cases. For SiO₂ on strained Si₀.₅Ge₀.₅(001), the HSE06 barrier for electrons from Si₀.₅Ge₀.₅ into amorphous SiO₂, as a mean over its interfaces, is 0.70 eV (23%) under one laboratory's measurement. On SiO₂ on strained Si₀.₅Ge₀.₅(001): The disorder of so small a cell leaves a built-in field of about 0.5 V/nm in the film, in HSE06, which shifts its levels with depth."], "members": [{"member": "a dangling bond on Si, backed by one Ge, one O and one Si, at H111, 0.7 Å into the Si₀.₅Ge₀.₅ from interface 2, strained Si₀.₅Ge₀.₅(001) under SiO₂", "HSE06": -0.25, "HISS": -0.17, "r²SCAN": -0.17}, {"member": "a dangling bond on Si, backed by three O, at H113, 3.2 Å into the amorphous SiO₂ from interface 2, strained Si₀.₅Ge₀.₅(001) under SiO₂", "HSE06": 0.84, "HISS": 1.0, "r²SCAN": 1.07}, {"member": "a dangling bond on Si, backed by two Si and one Ge (a centre of the Pb family), at H106, 0.9 Å into the Si₀.₅Ge₀.₅ from interface 1, strained Si₀.₅Ge₀.₅(001) under SiO₂", "note": "At mid-gap HSE06 has the charge −1 when bare, and 0 with the passivant.", "HSE06": -1.52, "HISS": -1.6, "r²SCAN": -1.41}, {"member": "a dangling bond on Si, backed by two Si and one Ge, at H110, 0.8 Å into the Si₀.₅Ge₀.₅ from interface 2, strained Si₀.₅Ge₀.₅(001) under SiO₂", "HSE06": -1.3, "HISS": -1.28, "r²SCAN": -1.25}], "agreement": {"margin": 0.05, "all methods": {"on_each_member's_sign": {"agree": 4, "disagree": 0}, "on_each_pair's_order": {"agree": 6, "disagree": 0}}, "HISS against HSE06": {"on_each_member's_sign": {"agree": 4, "disagree": 0}, "on_each_pair's_order": {"agree": 6, "disagree": 0}, "mean_difference": 0.045, "mean_absolute_difference_as_percent_of_the_mean_size": 8.7, "mean_absolute_difference_in_changes_between_members_as_percent_of_their_mean_size": 9.6}, "r²SCAN against HSE06": {"on_each_member's_sign": {"agree": 4, "disagree": 0}, "on_each_pair's_order": {"agree": 6, "disagree": 0}, "mean_difference": 0.118, "mean_absolute_difference_as_percent_of_the_mean_size": 12.0, "mean_absolute_difference_in_changes_between_members_as_percent_of_their_mean_size": 7.0}}}]}